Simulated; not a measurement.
{"material": "amorphous Lu₀.₇Ba₀.₃O₁.₃₅ on 4H-SiC", "family": "amorphous insulators on GaN and silicon carbide", "design": {"channel": "4H-SiC", "host": "Lu", "guest": "Ba", "share": 0.3, "nitrogen": 0}, "what": "one periodic stack of amorphous Lu₀.₇Ba₀.₃O₁.₃₅ and 4H-SiC(0001), with two interfaces", "formula": "Ba12Lu28C120H24O66Si120", "method": "Quenched from the melt with the learned potential PET-MAD, and partly relaxed in r²SCAN with the channel's inner planes held. The barriers use this stack's line-up, HSE06 edges for the channel, and dielectric-dependent PBE0 edges for the vibrating glass. The channel is two mirrored halves, whose backs are capped with hydrogen and face each other across a gap.", "check_against_measurements": {"summary": "Barriers for holes were compared with 18 photoemission values from three groups, mostly of simple oxides on GaN. A change of insulator within one group's values was 0.63 eV off, against 1.03 eV for predicting no change, but among the metal oxides alone it was hardly better than predicting no change. Barriers for electrons failed the same check (1.6 eV off, no better than no change), and oxynitrides, the interface's own dipole and the other properties are unchecked.", "properties": {"barrier for holes": {"bar": "missed, with an error in a change of 0.63 eV, where 0.5 was allowed and predicting no change gives 1.03", "least_change_taken_as_resolved": "0.65 eV"}}, "failed": {"barrier for electrons": "an error in a change of 1.63 eV, against a bar of 0.50 and 1.60 for predicting no change"}}, "known_limit": "Against 12 measured cases on GaN and SiC, ten of this method's conduction edges were within about 0.8 eV, as often high as low. MgO's was about 3 eV too low, and that of an oxide of Al and Ti 1.5 eV too high. So a change in the barrier for electrons between insulators was no better than predicting none.", "caveats": ["By our own rule, a cell is partly crystallised if its cations' strongest Bragg peak is over half a perfect crystal's. Glassy ones have 0.15 to 0.4 of it, and some lie between.", "The hybrid's gaps of these glasses can miss those of real films by about 2 eV either way. Silica's is 9.9 eV against a measured 8.9 (Afanas'ev and Stesmans, 2000), and MgO's barriers on GaN are 2.3 eV for holes and 0.1 for electrons, against a measured 1.2 and 2.8 (Supardan and colleagues, 2019)."], "quench_ps": 13.8, "partly_crystallised": false, "strongest_bragg_peak_of_the_cations": 0.272, "barriers_ev": {"electrons": -0.14, "holes": 2.303}, "r2scan_gap_at_one_k_point_ev": 0.926, "largest_force_left_ev_angstrom": 0.085, "structure_from_learned_potential": {"lattice_angstrom": [[9.228, 5.328, 0.0], [-9.228, 5.328, 0.0], [0.0, 0.0, 48.124]], "sites_fractional": [["Si", 0.9977, 0.4991, 0.5685], ["Si", 0.1665, 0.8326, 0.5697], ["Si", 0.0001, 0.9969, 0.5686], ["Si", 0.163, 0.3272, 0.5711], ["Si", 0.3305, 0.6609, 0.5693], ["Si", 0.3314, 0.1656, 0.569], ["Si", 0.4949, 0.4955, 0.568], ["Si", 0.6658, 0.8323, 0.563], ["Si", 0.4983, 0.0017, 0.5715], ["Si", 0.6678, 0.335, 0.5707], ["Si", 0.8337, 0.6698, 0.5693], ["Si", 0.8337, 0.1668, 0.572], ["C", 0.1666, 0.6658, 0.5562], ["C", 0.3331, 0.9991, 0.5565], ["C", 0.1652, 0.165, 0.5558], ["C", 0.3287, 0.4954, 0.5561], ["C", 0.4977, 0.833, 0.557], ["C", 0.5006, 0.3315, 0.5561], ["C", 0.6639, 0.6645, 0.5554], ["C", 0.8325, 0.001, 0.5564], ["C", 0.667, 0.1667, 0.558], ["C", 0.8315, 0.5008, 0.5562], ["C", 0.0006, 0.8317, 0.5558], ["C", 0.9983, 0.3306, 0.557], ["Si", 0.1664, 0.6664, 0.5172], ["Si", 0.3334, 0.0001, 0.5174], ["Si", 0.1667, 0.1667, 0.5171], ["Si", 0.3314, 0.4984, 0.5171], ["Si", 0.4989, 0.8335, 0.5168], ["Si", 0.5002, 0.3325, 0.5171], ["Si", 0.6663, 0.6658, 0.5162], ["Si", 0.8338, 0.0014, 0.5167], ["Si", 0.6668, 0.1672, 0.5181], ["Si", 0.8329, 0.4999, 0.5172], ["Si", 0.0008, 0.833, 0.517], ["Si", 0.9996, 0.3326, 0.5177], ["C", 0.1667, 0.5, 0.5042], ["C", 0.3333, 0.8333, 0.5042], ["C", 0.1667, 1.0, 0.5042], ["C", 0.3333, 0.3333, 0.5042], ["C", 0.5, 0.6667, 0.5042], ["C", 0.5, 0.1667, 0.5042], ["C", 0.6667, 0.5, 0.5042], ["C", 0.8333, 0.8333, 0.5042], ["C", 0.6667, 1.0, 0.5042], ["C", 0.8333, 0.3333, 0.5042], ["C", 0.0, 0.6667, 0.5042], ["C", 0.0, 0.1667, 0.5042], ["Si", 0.1667, 0.5, 0.4648], ["Si", 0.3333, 0.8333, 0.4648], ["Si", 0.1667, 1.0, 0.4648], ["Si", 0.3333, 0.3333, 0.4648], ["Si", 0.5, 0.6667, 0.4648], ["Si", 0.5, 0.1667, 0.4648], ["Si", 0.6667, 0.5, 0.4648], ["Si", 0.8333, 0.8333, 0.4648], ["Si", 0.6667, 1.0, 0.4648], ["Si", 0.8333, 0.3333, 0.4648], ["Si", 0.0, 0.6667, 0.4648], ["Si", 0.0, 0.1667, 0.4648], ["C", 0.1667, 0.6667, 0.4517], ["C", 0.3333, 0.0, 0.4517], ["C", 0.1667, 0.1667, 0.4517], ["C", 0.3333, 0.5, 0.4517], ["C", 0.5, 0.8333, 0.4517], ["C", 0.5, 0.3333, 0.4517], ["C", 0.6667, 0.6667, 0.4517], ["C", 0.8333, 0.0, 0.4517], ["C", 0.6667, 0.1667, 0.4517], ["C", 0.8333, 0.5, 0.4517], ["C", 0.0, 0.8333, 0.4517], ["C", 0.0, 0.3333, 0.4517], ["Si", 0.1667, 0.6667, 0.4125], ["Si", 0.3333, 0.0, 0.4125], ["Si", 0.1667, 0.1667, 0.4125], ["Si", 0.3333, 0.5, 0.4125], ["Si", 0.5, 0.8333, 0.4125], ["Si", 0.5, 0.3333, 0.4125], ["Si", 0.6667, 0.6667, 0.4125], ["Si", 0.8333, 0.0, 0.4125], ["Si", 0.6667, 0.1667, 0.4125], ["Si", 0.8333, 0.5, 0.4125], ["Si", 0.0, 0.8333, 0.4125], ["Si", 0.0, 0.3333, 0.4125], ["C", 1.0, 0.5, 0.3995], ["C", 0.1667, 0.8333, 0.3995], ["C", 0.0, 0.0, 0.3995], ["C", 0.1667, 0.3333, 0.3995], ["C", 0.3333, 0.6667, 0.3995], ["C", 0.3333, 0.1667, 0.3995], ["C", 0.5, 0.5, 0.3995], ["C", 0.6667, 0.8333, 0.3995], ["C", 0.5, 1.0, 0.3995], ["C", 0.6667, 0.3333, 0.3995], ["C", 0.8333, 0.6667, 0.3995], ["C", 0.8333, 0.1667, 0.3995], ["Si", 1.0, 0.5, 0.3602], ["Si", 0.1667, 0.8333, 0.3602], ["Si", 0.0, 0.0, 0.3602], ["Si", 0.1667, 0.3333, 0.3602], ["Si", 0.3333, 0.6667, 0.3602], ["Si", 0.3333, 0.1667, 0.3602], ["Si", 0.5, 0.5, 0.3602], ["Si", 0.6667, 0.8333, 0.3602], ["Si", 0.5, 1.0, 0.3602], ["Si", 0.6667, 0.3333, 0.3602], ["Si", 0.8333, 0.6667, 0.3602], ["Si", 0.8333, 0.1667, 0.3602], ["C", 0.1667, 0.6667, 0.3471], ["C", 0.3333, 0.0, 0.3471], ["C", 0.1667, 0.1667, 0.3471], ["C", 0.3333, 0.5, 0.3471], ["C", 0.5, 0.8333, 0.3471], ["C", 0.5, 0.3333, 0.3471], ["C", 0.6667, 0.6667, 0.3471], ["C", 0.8333, 0.0, 0.3471], ["C", 0.6667, 0.1667, 0.3471], ["C", 0.8333, 0.5, 0.3471], ["C", 0.0, 0.8333, 0.3471], ["C", 0.0, 0.3333, 0.3471], ["H", 0.1667, 0.6667, 0.3248], ["H", 0.3333, 0.0, 0.3248], ["H", 0.1667, 0.1667, 0.3248], ["H", 0.3333, 0.5, 0.3248], ["H", 0.5, 0.8333, 0.3248], ["H", 0.5, 0.3333, 0.3248], ["H", 0.6667, 0.6667, 0.3248], ["H", 0.8333, 0.0, 0.3248], ["H", 0.6667, 0.1667, 0.3248], ["H", 0.8333, 0.5, 0.3248], ["H", 0.0, 0.8333, 0.3248], ["H", 0.0, 0.3333, 0.3248], ["Si", 0.0002, 0.5015, 0.9992], ["Si", 0.1628, 0.8319, 0.9996], ["Si", 0.0073, 0.0042, 0.9987], ["Si", 0.165, 0.3309, 0.9991], ["Si", 0.3338, 0.6657, 0.9994], ["Si", 0.3458, 0.1647, 0.0003], ["Si", 0.4916, 0.4917, 0.9995], ["Si", 0.6707, 0.8386, 0.9993], ["Si", 0.4969, 0.9932, 0.0016], ["Si", 0.6697, 0.3421, 0.0008], ["Si", 0.8308, 0.6705, 0.9979], ["Si", 0.8299, 0.1712, 0.9995], ["C", 0.1672, 0.6664, 0.0125], ["C", 0.3316, 0.9941, 0.0141], ["C", 0.174, 0.1684, 0.0119], ["C", 0.3292, 0.4984, 0.0128], ["C", 0.5011, 0.8299, 0.0132], ["C", 0.5026, 0.335, 0.0143], ["C", 0.6623, 0.6658, 0.0116], ["C", 0.8376, 0.0054, 0.0121], ["C", 0.6632, 0.1676, 0.0127], ["C", 0.8372, 0.5063, 0.0127], ["C", 0.9981, 0.8347, 0.0124], ["C", 0.9987, 0.3335, 0.0124], ["Si", 0.1667, 0.6665, 0.052], ["Si", 0.3327, 0.9988, 0.0527], ["Si", 0.1681, 0.167, 0.0517], ["Si", 0.3324, 0.4998, 0.052], ["Si", 0.5, 0.832, 0.0524], ["Si", 0.5004, 0.3338, 0.0527], ["Si", 0.6659, 0.6665, 0.0515], ["Si", 0.8344, 0.001, 0.0518], ["Si", 0.6661, 0.167, 0.0522], ["Si", 0.8344, 0.5017, 0.052], ["Si", 0.9994, 0.8335, 0.0518], ["Si", 0.9998, 0.3334, 0.0519], ["C", 0.1667, 0.5, 0.0653], ["C", 0.3333, 0.8333, 0.0653], ["C", 0.1667, 1.0, 0.0653], ["C", 0.3333, 0.3333, 0.0653], ["C", 0.5, 0.6667, 0.0653], ["C", 0.5, 0.1667, 0.0653], ["C", 0.6667, 0.5, 0.0653], ["C", 0.8333, 0.8333, 0.0653], ["C", 0.6667, 1.0, 0.0653], ["C", 0.8333, 0.3333, 0.0653], ["C", 0.0, 0.6667, 0.0653], ["C", 0.0, 0.1667, 0.0653], ["Si", 0.1667, 0.5, 0.1046], ["Si", 0.3333, 0.8333, 0.1046], ["Si", 0.1667, 1.0, 0.1046], ["Si", 0.3333, 0.3333, 0.1046], ["Si", 0.5, 0.6667, 0.1046], ["Si", 0.5, 0.1667, 0.1046], ["Si", 0.6667, 0.5, 0.1046], ["Si", 0.8333, 0.8333, 0.1046], ["Si", 0.6667, 1.0, 0.1046], ["Si", 0.8333, 0.3333, 0.1046], ["Si", 0.0, 0.6667, 0.1046], ["Si", 0.0, 0.1667, 0.1046], ["C", 0.1667, 0.6667, 0.1177], ["C", 0.3333, 0.0, 0.1177], ["C", 0.1667, 0.1667, 0.1177], ["C", 0.3333, 0.5, 0.1177], ["C", 0.5, 0.8333, 0.1177], ["C", 0.5, 0.3333, 0.1177], ["C", 0.6667, 0.6667, 0.1177], ["C", 0.8333, 0.0, 0.1177], ["C", 0.6667, 0.1667, 0.1177], ["C", 0.8333, 0.5, 0.1177], ["C", 0.0, 0.8333, 0.1177], ["C", 0.0, 0.3333, 0.1177], ["Si", 0.1667, 0.6667, 0.157], ["Si", 0.3333, 0.0, 0.157], ["Si", 0.1667, 0.1667, 0.157], ["Si", 0.3333, 0.5, 0.157], ["Si", 0.5, 0.8333, 0.157], ["Si", 0.5, 0.3333, 0.157], ["Si", 0.6667, 0.6667, 0.157], ["Si", 0.8333, 0.0, 0.157], ["Si", 0.6667, 0.1667, 0.157], ["Si", 0.8333, 0.5, 0.157], ["Si", 0.0, 0.8333, 0.157], ["Si", 0.0, 0.3333, 0.157], ["C", 1.0, 0.5, 0.1699], ["C", 0.1667, 0.8333, 0.1699], ["C", 0.0, 0.0, 0.1699], ["C", 0.1667, 0.3333, 0.1699], ["C", 0.3333, 0.6667, 0.1699], ["C", 0.3333, 0.1667, 0.1699], ["C", 0.5, 0.5, 0.1699], ["C", 0.6667, 0.8333, 0.1699], ["C", 0.5, 1.0, 0.1699], ["C", 0.6667, 0.3333, 0.1699], ["C", 0.8333, 0.6667, 0.1699], ["C", 0.8333, 0.1667, 0.1699], ["Si", 1.0, 0.5, 0.2093], ["Si", 0.1667, 0.8333, 0.2093], ["Si", 0.0, 0.0, 0.2093], ["Si", 0.1667, 0.3333, 0.2093], ["Si", 0.3333, 0.6667, 0.2093], ["Si", 0.3333, 0.1667, 0.2093], ["Si", 0.5, 0.5, 0.2093], ["Si", 0.6667, 0.8333, 0.2093], ["Si", 0.5, 1.0, 0.2093], ["Si", 0.6667, 0.3333, 0.2093], ["Si", 0.8333, 0.6667, 0.2093], ["Si", 0.8333, 0.1667, 0.2093], ["C", 0.1667, 0.6667, 0.2224], ["C", 0.3333, 0.0, 0.2224], ["C", 0.1667, 0.1667, 0.2224], ["C", 0.3333, 0.5, 0.2224], ["C", 0.5, 0.8333, 0.2224], ["C", 0.5, 0.3333, 0.2224], ["C", 0.6667, 0.6667, 0.2224], ["C", 0.8333, 0.0, 0.2224], ["C", 0.6667, 0.1667, 0.2224], ["C", 0.8333, 0.5, 0.2224], ["C", 0.0, 0.8333, 0.2224], ["C", 0.0, 0.3333, 0.2224], ["H", 0.1667, 0.6667, 0.2446], ["H", 0.3333, 0.0, 0.2446], ["H", 0.1667, 0.1667, 0.2446], ["H", 0.3333, 0.5, 0.2446], ["H", 0.5, 0.8333, 0.2446], ["H", 0.5, 0.3333, 0.2446], ["H", 0.6667, 0.6667, 0.2446], ["H", 0.8333, 0.0, 0.2446], ["H", 0.6667, 0.1667, 0.2446], ["H", 0.8333, 0.5, 0.2446], ["H", 0.0, 0.8333, 0.2446], ["H", 0.0, 0.3333, 0.2446], ["O", 0.5044, 0.7327, 0.7039], ["O", 0.0046, 0.4999, 0.9646], ["O", 0.3837, 0.1568, 0.968], ["O", 0.48, 0.9655, 0.8586], ["Ba", 0.5629, 0.8211, 0.6336], ["Ba", 0.4166, 0.1606, 0.7583], ["O", 0.5002, 0.5236, 0.6543], ["Ba", 0.247, 0.7636, 0.7091], ["O", 0.5132, 0.6498, 0.8846], ["O", 0.4213, 0.3768, 0.7172], ["O", 0.8152, 0.9037, 0.6599], ["Lu", 0.6708, 0.521, 0.628], ["O", 0.2936, 0.1548, 0.8729], ["O", 0.9994, 0.7679, 0.7634], ["O", 0.135, 0.3937, 0.8986], ["O", 0.163, 0.3137, 0.6047], ["O", 0.7072, 0.204, 0.9065], ["O", 0.8349, 0.236, 0.8435], ["Lu", 0.3135, 0.1899, 0.826], ["O", 0.6812, 0.3492, 0.6051], ["Lu", 0.2457, 0.3613, 0.75], ["Lu", 0.974, 0.9091, 0.7373], ["O", 0.5138, 0.7776, 0.8151], ["O", 0.0644, 0.4801, 0.6556], ["Lu", 0.1615, 0.4938, 0.9406], ["O", 0.4002, 0.0439, 0.9181], ["Lu", 0.9002, 0.772, 0.6754], ["O", 0.5434, 0.2901, 0.8423], ["O", 0.7179, 0.3323, 0.7437], ["O", 0.0172, 0.0181, 0.9645], ["Ba", 0.2923, 0.2334, 0.9312], ["O", 0.1969, 0.4681, 0.7132], ["O", 0.4923, 0.9963, 0.605], ["Ba", 0.8323, 0.5184, 0.929], ["O", 0.6799, 0.3568, 0.967], ["O", 0.995, 0.5014, 0.6021], ["O", 0.1611, 0.1268, 0.7337], ["O", 0.1206, 0.9842, 0.6532], ["O", 0.2102, 0.6626, 0.8449], ["Lu", 0.3928, 0.5156, 0.6918], ["Lu", 0.3236, 0.0092, 0.633], ["Lu", 0.8217, 0.5467, 0.7626], ["O", 0.0732, 0.0961, 0.8322], ["O", 0.0776, 0.8751, 0.7029], ["Lu", 0.2987, 0.5652, 0.8735], ["O", 0.686, 0.6253, 0.7761], ["O", 0.4623, 0.4627, 0.9664], ["O", 0.7839, 0.6914, 0.7152], ["O", 0.5644, 0.3823, 0.9027], ["O", 0.4922, 0.49, 0.6014], ["O", 0.8717, 0.4716, 0.799], ["Ba", 0.7938, 0.1782, 0.7726], ["O", 0.1675, 0.2636, 0.6665], ["O", 0.1586, 0.829, 0.9659], ["Lu", 0.0703, 0.0434, 0.8734], ["O", 0.9867, 0.9886, 0.6013], ["Lu", 0.4966, 0.5693, 0.8008], ["Lu", 0.992, 0.0738, 0.6385], ["O", 0.0452, 0.3039, 0.7687], ["Lu", 0.1731, 0.6584, 0.6282], ["Ba", 0.9389, 0.8031, 0.8133], ["O", 0.3245, 0.8243, 0.6551], ["Ba", 0.6354, 0.362, 0.6954], ["Lu", 0.5001, 0.1521, 0.8808], ["Ba", 0.6736, 0.8999, 0.8578], ["Lu", 0.9007, 0.2705, 0.8851], ["O", 0.4137, 0.2097, 0.6576], ["O", 0.8176, 0.221, 0.6707], ["Lu", 0.861, 0.0344, 0.9438], ["O", 0.8154, 0.1757, 0.9648], ["O", 0.8172, 0.6776, 0.6022], ["Ba", 0.0925, 0.3645, 0.8173], ["O", 0.7753, 0.9392, 0.7419], ["O", 0.8204, 0.6747, 0.9644], ["Lu", 0.8547, 0.3442, 0.6328], ["O", 0.332, 0.6661, 0.9642], ["O", 0.7079, 0.5905, 0.8378], ["O", 0.4965, 0.9728, 0.9675], ["O", 0.8259, 0.5531, 0.6582], ["Lu", 0.0903, 0.6923, 0.8759], ["O", 0.4054, 0.0487, 0.7102], ["Lu", 0.248, 0.1052, 0.6926], ["Lu", 0.0375, 0.3363, 0.6855], ["Lu", 0.7743, 0.4123, 0.8374], ["Lu", 0.5884, 0.1655, 0.9451], ["Lu", 0.6217, 0.7115, 0.7398], ["O", 0.6852, 0.8614, 0.965], ["Lu", 0.3162, 0.8495, 0.9404], ["O", 0.3475, 0.3265, 0.7894], ["O", 0.3339, 0.6586, 0.603], ["O", 0.8403, 0.1692, 0.6061], ["Lu", 0.3701, 0.8564, 0.8241], ["O", 0.1715, 0.8305, 0.6035], ["O", 0.3191, 0.0108, 0.8063], ["Ba", 0.5964, 0.6475, 0.9351], ["O", 0.3322, 0.1688, 0.6026], ["O", 0.9136, 0.4859, 0.8748], ["O", 0.3508, 0.4476, 0.8425], ["O", 0.2199, 0.6794, 0.9086], ["Ba", 0.6493, 0.0053, 0.7005], ["O", 0.4132, 0.5854, 0.7621], ["O", 0.1563, 0.3297, 0.9647], ["Lu", 0.3333, 0.3293, 0.6321], ["O", 0.0143, 0.8311, 0.8676], ["O", 0.9132, 0.0703, 0.8992], ["Lu", 0.5398, 0.4745, 0.8657]]}, "structure_after_r2scan": {"lattice_angstrom": [[9.228, 5.328, 0.0], [-9.228, 5.328, 0.0], [0.0, 0.0, 48.124]], "sites_fractional": [["Si", 0.9978, 0.4988, 0.5687], ["Si", 0.1663, 0.8321, 0.5698], ["Si", 0.0002, 0.9976, 0.5692], ["Si", 0.1643, 0.3291, 0.5712], ["Si", 0.3311, 0.6605, 0.5695], ["Si", 0.3306, 0.1648, 0.5692], ["Si", 0.4946, 0.4952, 0.5684], ["Si", 0.667, 0.8327, 0.5608], ["Si", 0.4989, 0.0027, 0.5714], ["Si", 0.6679, 0.3346, 0.5709], ["Si", 0.8346, 0.6707, 0.5695], ["Si", 0.8328, 0.1669, 0.5717], ["C", 0.1669, 0.6655, 0.5565], ["C", 0.333, 0.999, 0.5567], ["C", 0.165, 0.1652, 0.5562], ["C", 0.33, 0.4963, 0.5561], ["C", 0.4985, 0.8333, 0.5573], ["C", 0.5003, 0.3312, 0.5566], ["C", 0.6641, 0.664, 0.5556], ["C", 0.8334, 0.0014, 0.5564], ["C", 0.6666, 0.1669, 0.5579], ["C", 0.8318, 0.5012, 0.5566], ["C", 0.0008, 0.8326, 0.5561], ["C", 0.9985, 0.331, 0.5572], ["Si", 0.1663, 0.666, 0.5173], ["Si", 0.3333, 0.0003, 0.5175], ["Si", 0.1667, 0.1665, 0.5174], ["Si", 0.3315, 0.4983, 0.5172], ["Si", 0.499, 0.8335, 0.5166], ["Si", 0.4999, 0.3323, 0.5174], ["Si", 0.6662, 0.6654, 0.5161], ["Si", 0.8342, 0.0015, 0.5164], ["Si", 0.6667, 0.1675, 0.518], ["Si", 0.8331, 0.5001, 0.5174], ["Si", 0.001, 0.8331, 0.5172], ["Si", 0.9997, 0.3327, 0.5178], ["C", 0.1667, 0.5, 0.5042], ["C", 0.3333, 0.8333, 0.5042], ["C", 0.1667, 1.0, 0.5042], ["C", 0.3333, 0.3333, 0.5042], ["C", 0.5, 0.6667, 0.5042], ["C", 0.5, 0.1667, 0.5042], ["C", 0.6667, 0.5, 0.5042], ["C", 0.8333, 0.8333, 0.5042], ["C", 0.6667, 1.0, 0.5042], ["C", 0.8333, 0.3333, 0.5042], ["C", 0.0, 0.6667, 0.5042], ["C", 0.0, 0.1667, 0.5042], ["Si", 0.1667, 0.5, 0.4648], ["Si", 0.3333, 0.8333, 0.4648], ["Si", 0.1667, 1.0, 0.4648], ["Si", 0.3333, 0.3333, 0.4648], ["Si", 0.5, 0.6667, 0.4648], ["Si", 0.5, 0.1667, 0.4648], ["Si", 0.6667, 0.5, 0.4648], ["Si", 0.8333, 0.8333, 0.4648], ["Si", 0.6667, 1.0, 0.4648], ["Si", 0.8333, 0.3333, 0.4648], ["Si", 0.0, 0.6667, 0.4648], ["Si", 0.0, 0.1667, 0.4648], ["C", 0.1667, 0.6667, 0.4517], ["C", 0.3333, 0.0, 0.4517], ["C", 0.1667, 0.1667, 0.4517], ["C", 0.3333, 0.5, 0.4517], ["C", 0.5, 0.8333, 0.4517], ["C", 0.5, 0.3333, 0.4517], ["C", 0.6667, 0.6667, 0.4517], ["C", 0.8333, 0.0, 0.4517], ["C", 0.6667, 0.1667, 0.4517], ["C", 0.8333, 0.5, 0.4517], ["C", 0.0, 0.8333, 0.4517], ["C", 0.0, 0.3333, 0.4517], ["Si", 0.1667, 0.6667, 0.4125], ["Si", 0.3333, 0.0, 0.4125], ["Si", 0.1667, 0.1667, 0.4125], ["Si", 0.3333, 0.5, 0.4125], ["Si", 0.5, 0.8333, 0.4125], ["Si", 0.5, 0.3333, 0.4125], ["Si", 0.6667, 0.6667, 0.4125], ["Si", 0.8333, 0.0, 0.4125], ["Si", 0.6667, 0.1667, 0.4125], ["Si", 0.8333, 0.5, 0.4125], ["Si", 0.0, 0.8333, 0.4125], ["Si", 0.0, 0.3333, 0.4125], ["C", 1.0, 0.5, 0.3995], ["C", 0.1667, 0.8333, 0.3995], ["C", 0.0, 0.0, 0.3995], ["C", 0.1667, 0.3333, 0.3995], ["C", 0.3333, 0.6667, 0.3995], ["C", 0.3333, 0.1667, 0.3995], ["C", 0.5, 0.5, 0.3995], ["C", 0.6667, 0.8333, 0.3995], ["C", 0.5, 1.0, 0.3995], ["C", 0.6667, 0.3333, 0.3995], ["C", 0.8333, 0.6667, 0.3995], ["C", 0.8333, 0.1667, 0.3995], ["Si", 1.0, 0.5, 0.3602], ["Si", 0.1667, 0.8333, 0.3602], ["Si", 0.0, 0.0, 0.3602], ["Si", 0.1667, 0.3333, 0.3602], ["Si", 0.3333, 0.6667, 0.3602], ["Si", 0.3333, 0.1667, 0.3602], ["Si", 0.5, 0.5, 0.3602], ["Si", 0.6667, 0.8333, 0.3602], ["Si", 0.5, 1.0, 0.3602], ["Si", 0.6667, 0.3333, 0.3602], ["Si", 0.8333, 0.6667, 0.3602], ["Si", 0.8333, 0.1667, 0.3602], ["C", 0.1667, 0.6667, 0.3471], ["C", 0.3333, 0.0, 0.3471], ["C", 0.1667, 0.1667, 0.3471], ["C", 0.3333, 0.5, 0.3471], ["C", 0.5, 0.8333, 0.3471], ["C", 0.5, 0.3333, 0.3471], ["C", 0.6667, 0.6667, 0.3471], ["C", 0.8333, 0.0, 0.3471], ["C", 0.6667, 0.1667, 0.3471], ["C", 0.8333, 0.5, 0.3471], ["C", 0.0, 0.8333, 0.3471], ["C", 0.0, 0.3333, 0.3471], ["H", 0.1667, 0.6667, 0.3248], ["H", 0.3333, 0.0, 0.3248], ["H", 0.1667, 0.1667, 0.3248], ["H", 0.3333, 0.5, 0.3248], ["H", 0.5, 0.8333, 0.3248], ["H", 0.5, 0.3333, 0.3248], ["H", 0.6667, 0.6667, 0.3248], ["H", 0.8333, 0.0, 0.3248], ["H", 0.6667, 0.1667, 0.3248], ["H", 0.8333, 0.5, 0.3248], ["H", 0.0, 0.8333, 0.3248], ["H", 0.0, 0.3333, 0.3248], ["Si", 0.0012, 0.5014, 0.9998], ["Si", 0.163, 0.8324, 0.0001], ["Si", 0.0072, 0.004, 0.9992], ["Si", 0.1648, 0.3306, 0.9998], ["Si", 0.3344, 0.6664, 1.0], ["Si", 0.3459, 0.1653, 0.0007], ["Si", 0.491, 0.4916, 1.0], ["Si", 0.6706, 0.8385, 0.9995], ["Si", 0.4973, 0.9937, 0.0019], ["Si", 0.6702, 0.3427, 0.0012], ["Si", 0.8321, 0.6704, 0.9985], ["Si", 0.8297, 0.1714, 0.9999], ["C", 0.1677, 0.6671, 0.0127], ["C", 0.3317, 0.9945, 0.0142], ["C", 0.1741, 0.1683, 0.0121], ["C", 0.3292, 0.4987, 0.0131], ["C", 0.5018, 0.8306, 0.0134], ["C", 0.5029, 0.3355, 0.0145], ["C", 0.6626, 0.6657, 0.0116], ["C", 0.8375, 0.0053, 0.0122], ["C", 0.6633, 0.168, 0.0129], ["C", 0.838, 0.5062, 0.013], ["C", 0.9984, 0.8349, 0.0127], ["C", 0.9987, 0.3333, 0.0128], ["Si", 0.1668, 0.6666, 0.052], ["Si", 0.3326, 0.9987, 0.0527], ["Si", 0.1683, 0.1669, 0.0518], ["Si", 0.3324, 0.4998, 0.0522], ["Si", 0.5, 0.832, 0.0525], ["Si", 0.5005, 0.3339, 0.0528], ["Si", 0.6657, 0.6663, 0.0515], ["Si", 0.8343, 0.001, 0.0519], ["Si", 0.6659, 0.167, 0.0523], ["Si", 0.8345, 0.5017, 0.0521], ["Si", 0.9995, 0.8335, 0.0519], ["Si", 0.9997, 0.3332, 0.0521], ["C", 0.1667, 0.5, 0.0653], ["C", 0.3333, 0.8333, 0.0653], ["C", 0.1667, 1.0, 0.0653], ["C", 0.3333, 0.3333, 0.0653], ["C", 0.5, 0.6667, 0.0653], ["C", 0.5, 0.1667, 0.0653], ["C", 0.6667, 0.5, 0.0653], ["C", 0.8333, 0.8333, 0.0653], ["C", 0.6667, 1.0, 0.0653], ["C", 0.8333, 0.3333, 0.0653], ["C", 0.0, 0.6667, 0.0653], ["C", 0.0, 0.1667, 0.0653], ["Si", 0.1667, 0.5, 0.1046], ["Si", 0.3333, 0.8333, 0.1046], ["Si", 0.1667, 1.0, 0.1046], ["Si", 0.3333, 0.3333, 0.1046], ["Si", 0.5, 0.6667, 0.1046], ["Si", 0.5, 0.1667, 0.1046], ["Si", 0.6667, 0.5, 0.1046], ["Si", 0.8333, 0.8333, 0.1046], ["Si", 0.6667, 1.0, 0.1046], ["Si", 0.8333, 0.3333, 0.1046], ["Si", 0.0, 0.6667, 0.1046], ["Si", 0.0, 0.1667, 0.1046], ["C", 0.1667, 0.6667, 0.1177], ["C", 0.3333, 0.0, 0.1177], ["C", 0.1667, 0.1667, 0.1177], ["C", 0.3333, 0.5, 0.1177], ["C", 0.5, 0.8333, 0.1177], ["C", 0.5, 0.3333, 0.1177], ["C", 0.6667, 0.6667, 0.1177], ["C", 0.8333, 0.0, 0.1177], ["C", 0.6667, 0.1667, 0.1177], ["C", 0.8333, 0.5, 0.1177], ["C", 0.0, 0.8333, 0.1177], ["C", 0.0, 0.3333, 0.1177], ["Si", 0.1667, 0.6667, 0.157], ["Si", 0.3333, 0.0, 0.157], ["Si", 0.1667, 0.1667, 0.157], ["Si", 0.3333, 0.5, 0.157], ["Si", 0.5, 0.8333, 0.157], ["Si", 0.5, 0.3333, 0.157], ["Si", 0.6667, 0.6667, 0.157], ["Si", 0.8333, 0.0, 0.157], ["Si", 0.6667, 0.1667, 0.157], ["Si", 0.8333, 0.5, 0.157], ["Si", 0.0, 0.8333, 0.157], ["Si", 0.0, 0.3333, 0.157], ["C", 1.0, 0.5, 0.1699], ["C", 0.1667, 0.8333, 0.1699], ["C", 0.0, 0.0, 0.1699], ["C", 0.1667, 0.3333, 0.1699], ["C", 0.3333, 0.6667, 0.1699], ["C", 0.3333, 0.1667, 0.1699], ["C", 0.5, 0.5, 0.1699], ["C", 0.6667, 0.8333, 0.1699], ["C", 0.5, 1.0, 0.1699], ["C", 0.6667, 0.3333, 0.1699], ["C", 0.8333, 0.6667, 0.1699], ["C", 0.8333, 0.1667, 0.1699], ["Si", 1.0, 0.5, 0.2093], ["Si", 0.1667, 0.8333, 0.2093], ["Si", 0.0, 0.0, 0.2093], ["Si", 0.1667, 0.3333, 0.2093], ["Si", 0.3333, 0.6667, 0.2093], ["Si", 0.3333, 0.1667, 0.2093], ["Si", 0.5, 0.5, 0.2093], ["Si", 0.6667, 0.8333, 0.2093], ["Si", 0.5, 1.0, 0.2093], ["Si", 0.6667, 0.3333, 0.2093], ["Si", 0.8333, 0.6667, 0.2093], ["Si", 0.8333, 0.1667, 0.2093], ["C", 0.1667, 0.6667, 0.2224], ["C", 0.3333, 0.0, 0.2224], ["C", 0.1667, 0.1667, 0.2224], ["C", 0.3333, 0.5, 0.2224], ["C", 0.5, 0.8333, 0.2224], ["C", 0.5, 0.3333, 0.2224], ["C", 0.6667, 0.6667, 0.2224], ["C", 0.8333, 0.0, 0.2224], ["C", 0.6667, 0.1667, 0.2224], ["C", 0.8333, 0.5, 0.2224], ["C", 0.0, 0.8333, 0.2224], ["C", 0.0, 0.3333, 0.2224], ["H", 0.1667, 0.6667, 0.2446], ["H", 0.3333, 0.0, 0.2446], ["H", 0.1667, 0.1667, 0.2446], ["H", 0.3333, 0.5, 0.2446], ["H", 0.5, 0.8333, 0.2446], ["H", 0.5, 0.3333, 0.2446], ["H", 0.6667, 0.6667, 0.2446], ["H", 0.8333, 0.0, 0.2446], ["H", 0.6667, 0.1667, 0.2446], ["H", 0.8333, 0.5, 0.2446], ["H", 0.0, 0.8333, 0.2446], ["H", 0.0, 0.3333, 0.2446], ["O", 0.5072, 0.7276, 0.7053], ["O", 0.0082, 0.5002, 0.9652], ["O", 0.386, 0.1584, 0.9684], ["O", 0.472, 0.9594, 0.8603], ["Ba", 0.5623, 0.8232, 0.6329], ["Ba", 0.4254, 0.1721, 0.759], ["O", 0.5021, 0.5129, 0.6551], ["Ba", 0.2663, 0.7623, 0.7094], ["O", 0.5099, 0.6462, 0.8868], ["O", 0.465, 0.4328, 0.7231], ["O", 0.8153, 0.8879, 0.6654], ["Lu", 0.6752, 0.5206, 0.6279], ["O", 0.3018, 0.1662, 0.8736], ["O", 0.9933, 0.7735, 0.7699], ["O", 0.1394, 0.3893, 0.8993], ["O", 0.1694, 0.3234, 0.6048], ["O", 0.7061, 0.1952, 0.9063], ["O", 0.8346, 0.2304, 0.8446], ["Lu", 0.3198, 0.1905, 0.8266], ["O", 0.6812, 0.347, 0.6056], ["Lu", 0.2438, 0.3635, 0.7513], ["Lu", 0.9775, 0.9033, 0.7402], ["O", 0.5298, 0.7834, 0.8183], ["O", 0.0698, 0.4788, 0.6556], ["Lu", 0.1659, 0.4942, 0.9416], ["O", 0.3991, 0.0418, 0.9185], ["Lu", 0.901, 0.7512, 0.6793], ["O", 0.5468, 0.2911, 0.8432], ["O", 0.7169, 0.3318, 0.7448], ["O", 0.0165, 0.0182, 0.965], ["Ba", 0.2916, 0.234, 0.9326], ["O", 0.2, 0.4635, 0.7131], ["O", 0.4929, 0.9956, 0.6051], ["Ba", 0.8422, 0.5227, 0.9301], ["O", 0.6821, 0.3596, 0.9674], ["O", 0.9949, 0.5004, 0.6025], ["O", 0.1703, 0.1332, 0.7325], ["O", 0.1102, 0.9488, 0.6552], ["O", 0.215, 0.6635, 0.8444], ["Lu", 0.3985, 0.5154, 0.6921], ["Lu", 0.3255, 0.0039, 0.6325], ["Lu", 0.8216, 0.5489, 0.7634], ["O", 0.0783, 0.0991, 0.833], ["O", 0.0813, 0.8583, 0.7067], ["Lu", 0.2986, 0.5646, 0.8744], ["O", 0.6718, 0.6042, 0.7796], ["O", 0.4595, 0.462, 0.9668], ["O", 0.7976, 0.6727, 0.7208], ["O", 0.568, 0.3783, 0.9045], ["O", 0.4951, 0.4919, 0.602], ["O", 0.8611, 0.4538, 0.799], ["Ba", 0.79, 0.1919, 0.7766], ["O", 0.1571, 0.2407, 0.6658], ["O", 0.158, 0.8296, 0.9663], ["Lu", 0.0779, 0.0524, 0.8744], ["O", 0.9839, 0.9906, 0.602], ["Lu", 0.4855, 0.5665, 0.8031], ["Lu", 0.992, 0.0466, 0.6419], ["O", 0.0436, 0.3022, 0.7696], ["Lu", 0.1734, 0.6561, 0.628], ["Ba", 0.9107, 0.8104, 0.8164], ["O", 0.3326, 0.8222, 0.6549], ["Ba", 0.6303, 0.3439, 0.6958], ["Lu", 0.5009, 0.1505, 0.8818], ["Ba", 0.6719, 0.9065, 0.8634], ["Lu", 0.9037, 0.2713, 0.8858], ["O", 0.3997, 0.1953, 0.6587], ["O", 0.8221, 0.2148, 0.6708], ["Lu", 0.8609, 0.0357, 0.9444], ["O", 0.8136, 0.1756, 0.9653], ["O", 0.819, 0.6802, 0.6027], ["Ba", 0.0943, 0.36, 0.8186], ["O", 0.7761, 0.9121, 0.7439], ["O", 0.8252, 0.6757, 0.9649], ["Lu", 0.8562, 0.3384, 0.6322], ["O", 0.3338, 0.6675, 0.9647], ["O", 0.7251, 0.5898, 0.8442], ["O", 0.4969, 0.9745, 0.9678], ["O", 0.821, 0.5391, 0.6597], ["Lu", 0.0949, 0.6959, 0.8753], ["O", 0.406, 0.049, 0.7119], ["Lu", 0.2394, 0.0799, 0.693], ["Lu", 0.0424, 0.3314, 0.6845], ["Lu", 0.7771, 0.4131, 0.8387], ["Lu", 0.5894, 0.1678, 0.9457], ["Lu", 0.6106, 0.6774, 0.7414], ["O", 0.6851, 0.8611, 0.9652], ["Lu", 0.3157, 0.8476, 0.9413], ["O", 0.3391, 0.3244, 0.7905], ["O", 0.3373, 0.661, 0.6033], ["O", 0.8329, 0.1651, 0.6058], ["Lu", 0.3787, 0.8573, 0.8241], ["O", 0.1711, 0.8288, 0.6038], ["O", 0.3444, 0.024, 0.8063], ["Ba", 0.603, 0.6449, 0.9365], ["O", 0.329, 0.1646, 0.6032], ["O", 0.9223, 0.4857, 0.8757], ["O", 0.355, 0.4504, 0.8432], ["O", 0.2157, 0.6779, 0.9088], ["Ba", 0.6846, 0.9922, 0.7028], ["O", 0.4018, 0.5897, 0.7657], ["O", 0.154, 0.3274, 0.9654], ["Lu", 0.331, 0.3254, 0.6318], ["O", 0.0233, 0.8408, 0.8689], ["O", 0.911, 0.0677, 0.8994], ["Lu", 0.5397, 0.47, 0.8681]]}, "definitions": "The barrier for holes is the channel's valence edge less the insulator's, and that for electrons is the insulator's conduction edge less the channel's. By our own rule, the glass's valence edge passes over one filled level for every 20 anions, which in oxides usually puts it 0.2 to 0.7 eV under the highest, and with nitrogen can put it further. Its conduction edge passes over up to as many empty levels that are spread over fewer than ten atoms.", "run_times": ["r²SCAN and HSE06 on the channel's crystal (8 atoms): 8 s on 16 vCPUs (Intel Xeon).", "melt, quench and vibrations of the glass with PET-MAD, 6 runs (94 atoms): 1,354 to 1,436 s each on 4 vCPUs (AMD EPYC).", "r²SCAN relaxation of the glass in the DFT code, 6 runs (94 atoms): 343 to 1,235 s each on 16 vCPUs (AMD EPYC, Intel Xeon).", "levels of the glass in the DFT code, once with HSE06 and twice with dielectric-dependent PBE0, 6 runs (94 atoms): 731 to 1,010 s each on 16 vCPUs (Intel Xeon).", "melt and quench of the insulator on the channel with PET-MAD, 10 runs (274 atoms): 994 to 2,173 s each on 16 vCPUs (AMD EPYC).", "r²SCAN relaxation of the stack in the DFT code, 10 runs (370 atoms): 342 to 530 s each on 16 vCPUs (AMD EPYC, Intel Xeon)."]}